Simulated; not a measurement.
{"formula": "SrRhPtAl5", "space_group": "Imm2", "property": "orbital make-up of the electronic states", "method": {"name": "r²SCAN, with Löwdin's projections of the states", "program": "our DFT code", "known_error": "In our tests on 61 crystals, our DFT code and VASP agreed within 0.05 eV on a centre and 1 point on a share nine times in ten, but another choice of orbitals often changes a share by 10 to 60% of itself, and typically moves a centre by 0.1 eV, or by 0.3 for an early metal's d and 0.7 for a metal's p."}, "notes": ["Our DFT code projects the states on free atoms' orbitals, made orthogonal by Löwdin's method, and our own script averages over energy, so counts and shares are approximate.", "A shell's centre is the mean energy of the middle 80% of its filled states, over all its element's atoms, and its marks are the means around their 10% and 90% points. Its count includes its share of the bonds, so a formally empty shell has one too.", "Energies are from the Fermi level, and states are counted down to −12 eV, or −17 for Al 3p. A shell may have gaps between its marks, so its centre is a mean and needn't be a level. Weight in a distant band can pull a mark far out, and the centre too.", "Densities of states are of both spins, and are converged to about 5%, except beside narrow peaks and in dips. Those at the Fermi level are averaged over about 0.1 eV, so beside a steep edge they take in its tail.", "The rest of the states lies in shells that aren't named, such as most elements' outer s, or in no orbital, as between the atoms. Most metals' empty p shells aren't projected on, so their neighbours' counts and shares take in part of that weight.", "The empty d shell of Sr is projected on for the shares, and not for the counts.", "The d shell of Sr is wide enough to take in part of the neighbours' states, so its weight at the Fermi level can be too high.", "These states are calculated without spin–orbit coupling, which would split Pt 5d."], "structure": {"cell": {"a": 4.11, "b": 7.312, "c": 10.048}, "sites": [["Sr", "2a", 0, 0, 0], ["Rh", "2b", 0, 0.5, 0.2323], ["Pt", "2b", 0, 0.5, 0.7622], ["Al", "2b", 0, 0.5, 1.0001], ["Al", "4d", 0, 0.1862, 0.6587], ["Al", "4d", 0, 0.1916, 0.3381]], "relaxed_in": "r²SCAN", "starting_structure": "a calculated one from the Open Quantum Materials Database"}, "values": {"filled_shells": {"Rh 4d": {"electrons_per_atom": 8.6, "centre_eV": -3.02, "lower_mark_eV": -4.6, "upper_mark_eV": -1.3}, "Pt 5d": {"electrons_per_atom": 9.1, "centre_eV": -4.38, "lower_mark_eV": -5.8, "upper_mark_eV": -2.4}, "Al 3p": {"electrons_per_atom": 2.2, "centre_eV": -3.31, "lower_mark_eV": -7.3, "upper_mark_eV": -0.5}}, "states_at_the_fermi_level_per_eV_per_atom": 0.4, "mean_states_per_eV_per_atom_in_ranges_from_the_fermi_level": {"−1.5 to 0 eV": 0.49, "−0.3 to 0 eV": 0.4, "0 to 0.3 eV": 0.36, "0 to 1.5 eV": 0.27}, "shares_at_the_fermi_level_percent": {"Al 3p": 55, "Rh 4d": 13, "Sr 4d": 11, "Pt 5d": 6, "the rest": 14}, "states_at_the_fermi_level_per_eV_per_atom_of_its_element": {"Sr 4d": 0.36, "Rh 4d": 0.42, "Pt 5d": 0.2, "Al 3p": 0.35}}, "ground_state": {"method": "r²SCAN", "program": "our DFT code", "energy_above_hull_meV_per_atom": 40, "magnetic_order": "none"}, "notes_on_the_results": {"notes": ["Within 1.5 eV of the Fermi level the density of states, per eV and atom and averaged over about 0.1 eV, is highest (0.58) at −1.15 eV. Within 1.5 eV of the Fermi level it is lowest (0.22) at the upper end of that range."]}, "run_times": {"this_property": ["Our DFT code, r²SCAN single point with density of states, 2 runs (8 atoms, 10×10×10 k-mesh, 18×18×18 k-mesh for the density of states): 1.8 to 2.4 min each on 16 vCPUs (Intel Xeon).", "Of these, the runs added for the analysis of the shells (methods run: r²SCAN) used 28 vCPU-minutes.", "Of these, the runs added for the analysis of the Fermi level (methods run: r²SCAN) used 38 vCPU-minutes.", "A calculation may also rest on runs that weren't added for it."]}}